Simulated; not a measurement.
{"formula": "SnGe2Br6", "space_group": "P-3m1", "property": "orbital make-up of the electronic states", "method": {"name": "r²SCAN+rVV10, with Löwdin's projections of the states", "program": "our DFT code", "known_error": "In our tests on 61 crystals, our DFT code and VASP agreed within 0.05 eV on a centre and 1 point on a share nine times in ten, but another choice of orbitals often changes a share by 10 to 60% of itself, and typically moves a centre by 0.1 eV, or by 0.3 for an early metal's d and 0.7 for a metal's p."}, "notes": ["Our DFT code projects the states on free atoms' orbitals, made orthogonal by Löwdin's method, and our own script averages over energy, so counts and shares are approximate.", "A shell's centre is the mean energy of the middle 80% of its filled states, over all its element's atoms, and its marks are the means around their 10% and 90% points. Its count includes its share of the bonds, so a formally empty shell has one too.", "Energies are from the valence-band top, and states are counted down to −17 eV. A shell may have gaps between its marks, so its centre is a mean and needn't be a level. Weight in a distant band can pull a mark far out, and the centre too.", "The shares of the highest filled and the lowest empty state are means over any states that are degenerate with them. Those within 0.3 eV can differ, since a flatter band nearby can outweigh that state.", "The rest of the states lies in shells that aren't named, such as most elements' outer s, or in no orbital, as between the atoms.", "These states are calculated without spin–orbit coupling, which would split Br 4p and Sn 5p.", "The remaining notes are on the crystal's structure and ground state.", "The gap of a halide in r²SCAN+rVV10 is typically 25 to 35% too narrow, by our tests."], "structure": {"cell": {"a": 4.076, "c": 19.178}, "sites": [["Sn", "1a", 0, 0, 0], ["Ge", "2d", "1/3", "2/3", 0.3374], ["Br", "2c", 0, 0, 0.2556], ["Br", "2d", "1/3", "2/3", 0.0942], ["Br", "2d", "1/3", "2/3", 0.5808]], "relaxed_in": "r²SCAN+rVV10", "starting_structure": "a calculated one from the Open Quantum Materials Database"}, "values": {"filled_shells": {"Sn 5s": {"electrons_per_atom": 2.0, "centre_eV": -4.96, "lower_mark_eV": -7.1, "upper_mark_eV": -0.2}, "Sn 5p": {"electrons_per_atom": 1.5, "centre_eV": null, "lower_mark_eV": null, "upper_mark_eV": -2.4}, "Ge 4s": {"electrons_per_atom": 2.0, "centre_eV": -6.34, "lower_mark_eV": -8.7, "upper_mark_eV": -0.5}, "Ge 4p": {"electrons_per_atom": 1.6, "centre_eV": null, "lower_mark_eV": null, "upper_mark_eV": -2.5}, "Br 4p": {"electrons_per_atom": 5.3, "centre_eV": -2.49, "lower_mark_eV": -4.5, "upper_mark_eV": -0.9}}, "shares_within_0.3_eV_of_the_valence_band_top_percent": {"Br 4p": 70, "Sn 5s": 25, "Ge 4s": 3, "the rest": 1}, "shares_within_0.3_eV_of_the_conduction_band_bottom_percent": {"Ge 4p": 79, "Br 4p": 7, "Sn 5p": 1, "the rest": 13}, "shares_of_the_highest_filled_state_percent": {"Br 4p": 70, "Sn 5s": 25, "Ge 4s": 3, "Ge 4p": 1, "the rest": 1}, "shares_of_the_lowest_empty_state_percent": {"Ge 4p": 81, "Br 4p": 2, "Sn 5p": 1, "the rest": 15}}, "ground_state": {"method": "r²SCAN+rVV10", "program": "our DFT code", "energy_above_hull_meV_per_atom": 38, "magnetic_order": "none"}, "notes_on_the_results": {"notes": ["Part of Sn 5p lies far down, among the s bands, which pull its lower mark down to −14.6 eV, and can pull its centre too, which comes out at −4.52 eV, so neither is given as a value.", "Part of Ge 4p lies far down, among the s bands, which pull its lower mark down to −13.8 eV, and can pull its centre too, which comes out at −4.40 eV, so neither is given as a value."]}, "run_times": {"this_property": ["Our DFT code, r²SCAN+rVV10 single point with density of states (9 atoms, 147 k-points, 768-point k-mesh for the density of states): 8 s on 16 vCPUs (AMD EPYC)."]}}